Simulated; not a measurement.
{"formula": "La3Co2In4", "space_group": "P-6", "property": "electric field gradients and quadrupole couplings", "method": {"name": "r²SCAN", "program": "dft", "known_error": "In our tests on 74 crystals, none a known magnet or with a U, 83 quadrupole couplings lay typically 10% from the measured ones, but small ones can be far off, and in four salts with nearly degenerate d orbitals Fe's Mössbauer splittings were mostly 1.6 to 3 times too large."}, "notes": ["The gradients are for atoms at rest. Vzz is the tensor's principal value of largest size. A coupling is the size of eQVzz/h, for the isotope's tabulated quadrupole moment Q (Stone, IAEA, INDC(NDS)-0833, 2021). A site's number counts its element's sites in the structure's order.", "Spin–orbit coupling is left out, which can move the gradients at and beside In. In our tests it moved some heavy elements' by next to nothing, and Bi's in Bi₂Se₃ by over half.", "The remaining notes are on the crystal's structure and ground state.", "r²SCAN puts the magnetic metals Cr, Fe and Co too low in energy beside many of their compounds, so one that has been made can seem unstable, most of all where that element is among its competing phases.", "r²SCAN can give a metal moments that are too large, or that the real one lacks, and can choose the wrong order."], "caution": "Some of these results are doubtful; see the notes after them.", "values": {"sites": {"La": {"Vzz_1e21_V_per_m2": 2.79, "asymmetry": 0.26, "isotope": "139La", "quadrupole_coupling_size_MHz": 13.9, "highest_NQR_line_MHz": 2.96}, "Co1": {"Vzz_1e21_V_per_m2": 2.85, "asymmetry": 0.47, "isotope": "59Co", "quadrupole_coupling_size_MHz": 28.9, "highest_NQR_line_MHz": 6.05}, "Co2": {"Vzz_1e21_V_per_m2": 11.4, "asymmetry": 0.06, "isotope": "59Co", "quadrupole_coupling_size_MHz": 116, "highest_NQR_line_MHz": 24.8}, "In1": {"Vzz_1e21_V_per_m2": 2.68, "asymmetry": 0.16, "Vzz_axis": "along c", "isotope": "115In", "quadrupole_coupling_size_MHz": 50.0, "highest_NQR_line_MHz": 8.32}, "In2": {"Vzz_1e21_V_per_m2": 3.63, "asymmetry": 0.83, "Vzz_axis": "at right angles to c", "isotope": "115In", "quadrupole_coupling_size_MHz": 67.8, "highest_NQR_line_MHz": 10.6}}}, "structure": {"cell": {"a": 8.066, "c": 3.951}, "sites": [["La", "3j", 0.0315, 0.427, 0], ["Co", "1a", 0, 0, 0], ["Co", "1d", "1/3", "2/3", 0.5], ["In", "1f", "2/3", "1/3", 0.5], ["In", "3k", 0.2428, 0.2444, 0.5]], "relaxed_in": "r²SCAN", "starting_structure": "a guess, made by putting other elements into another crystal's structure, and relaxing or resizing it with learned potentials"}, "ground_state": {"method": "r²SCAN", "program": "dft", "energy_above_hull_meV_per_atom": 144, "magnetic_order": "antiferromagnetic"}, "notes_on_the_results": {"notes": ["By Löwdin's projections, In1's p orbital along the axis of Vzz holds 0.72 electrons, and the two across it 0.73 each on average; In2's p orbital along the axis of Vzz holds 0.70 electrons, and the two across it 0.78 each on average. These counts move charge from anions to cations, so they compare only between sites with like neighbours, and to about 0.03 electron. In our tests an imbalance of under 0.2 electron followed the gradient poorly.", "At La, Co1 and Co2, a coarser mesh of k-points may change the gradient by up to a quarter, or by 0.04 × 10²¹ V/m² where it is small.", "The gradients are those of the magnetic state, whose order, uneven filling of the orbitals or slight distortion can give a site a gradient or an asymmetry that the structure's symmetry forbids. Where it makes a site's atoms differ, the largest is given. Vzz runs from −3.54 to +3.63 at In2 and from +0.98 to +2.79 at La. An NQR line leaves out the hyperfine field of that order, which would split it.", "Where the asymmetry is near 1, Vzz's sign and axis say little.", "The remaining notes are on the crystal's structure and ground state.", "In its magnetic order, a distortion shifts atoms by up to 0.02 Å, which is averaged out in the structure that is given."]}, "run_times": {"this_property": ["r²SCAN single point with electric field gradients, 2 runs (18 atoms, spin-polarised): 3.5 min (432 k-points) and 3.7 min (198 k-points) on 16 vCPUs.", "r²SCAN single point (18 atoms, 198 k-points, spin-polarised): 5.8 min on 16 vCPUs (Intel Xeon).", "Together these used 3.5 vCPU-hours."]}}